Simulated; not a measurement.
{"material": "amorphous B₃₈N₃₈H₂₄ at 3.210 g/cm³", "nominal_atomic_percent": {"B": 38.0, "H": 24.0, "N": 38.0}, "how_its_cells_were_made": "Learned potentials (NEPs) cooled 6 melts of about 120 atoms (starting temperature 4000 K) at 140 to 560 K/ps, at the stated density. Of several coolings of each, the amorphous one of lowest energy was annealed by the learned potential PET-MAD. The amorphous ones were 5 from NEP89. VASP, in r²SCAN+rVV10 without spin, then relaxed each glass's atoms at 0 K. Springs hindered gas molecules from forming while it was hot. The density is an input. So fast a quench leaves far more dangling bonds than a real film has, and the composition may really crystallise or unmix.", "remarks": ["Some of these results are doubtful; see the notes after them."], "cells": 5, "density": {"method": "It's an input.", "g_per_cm3": 3.21}, "pressure": {"method": "The static pressure at that density, in r²SCAN+rVV10 by our DFT code.", "known_error": "It was within 1.5 GPa of VASP's in 19 films. It depends on the quench, and isn't a prediction of a deposited film's stress.", "caution": "Some of these results are doubtful; see the notes after them.", "gpa": 47.7, "notes_on_the_results": {"caution": ["At this density the quenched network is strongly compressed, so the values below aren't those of a film that is free of stress."]}}, "thermal_conductivity": {"method": "Calculated by the harmonic theory of Allen and Feldman, in r²SCAN+rVV10 without spin, by our plane-wave PAW DFT code. That relaxed each cell's atoms again at its volume, to 0.003 eV/Å, and found its force constants by perturbation theory, at 500 eV and the k-point (¼, ¼, ¼). They were interpolated to 4×4×4 wavevectors, with the long-ranged forces of the Born charges. A mode's diffusivity sums its couplings to the others by the heat flux, and we gave that sum's delta function a Gaussian's standard deviation of 2.7 to 2.8 meV, which is four spacings of the lower half of the modes. The modes have Bose–Einstein statistics, and the structure is frozen at every temperature. Anharmonicity, the long free paths of sound waves, any electrons' heat and a film's interfaces are left out.", "known_error": "It failed its check, and can read far too low. For 17 films of silicon nitride, silicon and carbon at room temperature, it gave a median 0.7 of the measured value, and 0.4 to 1.0 for eight in ten. It told them apart no better than one constant does. Hydrogenated silicon came out at a third of the measured value, and a bulk diamond-like carbon at under a tenth. Three carbon films read 0.8 to 1.5 at room temperature, and 0.4 to 0.9 at 100 K.", "numerical_tests": "In tests on ten networks' cells, more k-points moved the value at 300 K by 1% or less, and the Born charges' forces by up to 3%. Twice the atoms raised silicon's by 11%. VASP's force constants, with our own sum, agreed within about 1% in one cell.", "cautions": ["Some of these results are doubtful; see the notes after them."], "at_300_k_w_per_m_k": 2.26, "its_standard_error_over_the_cells": 0.02, "by_cell_at_300_k_w_per_m_k": {"1": 2.23, "2": 2.26, "3": 2.33, "4": 2.26, "5": 2.21}, "thermal_diffusivity_at_300_k_mm2_per_s": 0.942, "by_temperature_w_per_m_k": {"100 K": 0.501, "150 K": 0.975, "200 K": 1.45, "250 K": 1.88, "300 K": 2.26, "400 K": 2.83, "500 K": 3.22, "600 K": 3.49}, "notes_on_the_results": {"cautions": ["In cell 4, the Bragg reflections are near or over our limit for a glass, so there may be some crystalline order.", "In every cell, halving or doubling the Gaussian changes the value at 300 K by 14 to 21%.", "In every cell, halving or doubling the Gaussian changes the value at 100 K by 43 to 57%."]}}, "minimum_thermal_conductivity": {"method": "Cahill and Pohl's formula, for comparison, with the speeds of sound from Voigt's averages of VASP's r²SCAN+rVV10 elastic constants. For those a learned potential proposed how the ions follow a strain.", "known_error": "For 17 films, the value at 300 K was a median 0.75 of the measured one, and 0.55 to 1.5 for eight in ten. It told them apart no better than one constant does.", "longitudinal_and_transverse_speeds_km_per_s": [15.1, 8.78], "at_300_k_w_per_m_k": 2.0, "at_high_temperature_w_per_m_k": 6.2}, "thermodynamics": {"method": "Our harmonic sums over the same r²SCAN+rVV10 modes of our DFT code, at constant volume.", "known_error": "They weren't checked against measurements. They leave out anharmonicity, expansion, the glass transition and the configurational entropy.", "heat_capacity_j_per_g_k": {"100 K": 0.0691, "150 K": 0.197, "200 K": 0.366, "250 K": 0.555, "300 K": 0.747, "400 K": 1.1, "500 K": 1.38, "600 K": 1.6}, "vibrational_entropy_at_300_k_j_per_k_and_mole_of_atoms": 3.6, "zero_point_energy_mev_per_atom": 204.0}, "vibrations": {"method": "Our sums over the same harmonic r²SCAN+rVV10 modes and Allen–Feldman diffusivities of our DFT code, with the cells pooled. A participation ratio is 1 where all atoms share a mode's energy equally.", "known_error": "They weren't checked against measurements. In four cells of various glasses, VASP's wavenumbers agreed within about 5 cm⁻¹ (root mean square). So small a cell describes the lowest band poorly, and overstates a localised mode's participation ratio.", "columns": ["per cent of the modes", "their mean diffusivity in mm²/s", "per cent of the conductivity at 300 K", "their mean participation ratio at Γ", "per cent of the infrared intensity at Γ, by the Born charges of every cell"], "by_wavenumber_per_cm": {"0 to 200": [0.7, 5.298, 13.2, 0.12, 0.1], "200 to 400": [6.6, 1.54, 31.1, 0.4, 1.0], "400 to 600": [13.7, 0.91, 28.8, 0.45, 3.3], "600 to 800": [15.5, 0.7, 17.1, 0.44, 6.5], "800 to 1000": [14.5, 0.424, 5.9, 0.37, 11.5], "1000 to 1200": [17.6, 0.295, 2.8, 0.37, 26.4], "1200 to 1400": [14.6, 0.221, 1.0, 0.27, 21.2], "1400 to 1600": [6.6, 0.094, 0.1, 0.09, 6.0], "1600 to 1800": [1.6, 0.011, 0.0, 0.02, 1.5], "1800 to 2000": [0.4, 0.005, 0.0, 0.01, 0.2], "2000 to 2200": [0.6, 0.021, 0.0, 0.01, 2.4], "2200 to 2400": [0.3, 0.007, 0.0, 0.01, 0.7], "2400 to 2600": [0.9, 0.008, 0.0, 0.01, 2.6], "2600 to 2800": [0.8, 0.009, 0.0, 0.01, 2.7], "2800 to 3000": [1.3, 0.013, 0.0, 0.02, 4.3], "3000 to 3200": [0.8, 0.009, 0.0, 0.01, 3.2], "3200 to 3400": [1.2, 0.003, 0.0, 0.01, 2.8], "3400 to 3600": [1.6, 0.004, 0.0, 0.01, 2.4], "3600 to 3800": [0.7, 0.002, 0.0, 0.01, 1.2], "3800 to 4000": [0.1, 0.0, 0.0, 0.01, 0.0]}}, "dielectric_response": {"method": "Perturbation theory in r²SCAN+rVV10 by our DFT code, on a shifted 2×2×2 mesh, with the ions' part from the harmonic modes at Γ. One soft mode can dominate that part in a cell, so these are medians over every cell.", "known_error": "These weren't checked against measurements, and defect levels in a quenched cell's gap can inflate them. In 16 cells the electronic constant was a median 7% above that of a method in VASP, and the static one 11%.", "electronic_dielectric_constant": 4.87, "static_dielectric_constant": 8.33, "mean_born_charges_e": {"B": 1.92, "H": 0.16, "N": -2.01}}, "notes_on_the_results": {"remarks": ["1 of the 6 melts ended with crystallites or stacked layers, and is left out."]}, "run_times": ["r²SCAN+rVV10 relaxation, perturbation theory with a field and Allen–Feldman sums in our DFT code, 5 runs (118 to 124 atoms): 311 to 371 s each on 16 vCPUs (AMD EPYC)."]}